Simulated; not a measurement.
{"what": "the Ge 2p and O 1s XPS lines at a defect", "defect": "a dangling bond on Ge, backed by two Si and one Ge", "place": "0.9 Å into the Si₀.₅Ge₀.₅ from interface 1, relaxed Si₀.₅Ge₀.₅(001) under SiO₂", "stack": "SiO₂ on relaxed Si₀.₅Ge₀.₅(001)", "series": ["XPS lines: the dangling bonds of one stack, in a stack of SiO₂ on relaxed Si₀.₅Ge₀.₅(001)", "XPS lines: the dangling bond left at site 106 in a stack of SiO₂ on relaxed Si₀.₅Ge₀.₅(001), and in stacks of the same bonding, by the channel's share of Ge"], "model": "The clean cell has 212 atoms and is 11.1 × 11.1 Å in the plane. It repeats 18 Å of Si₀.₅Ge₀.₅ and 12 Å of amorphous SiO₂, with no vacuum. In the plane the Si₀.₅Ge₀.₅ has r²SCAN's lattice constant (a = 5.550 Å). The alloy is ordered, but its atoms that bond to the film's anions are all Si, and those that bear H are Ge. Its band edges are those of a 16-atom cell, which in r²SCAN lay within 0.06 eV (about 10% of the gap) of the mean of six random 64-atom ones. The film is one small, fully bonded network of about 2.2 g/cm³, which stands in for the glass. The channel's atoms with one, two and three bonds to O number 5, 2 and 1 at interface 1, and 4, 3 and 2 at interface 2. The cell is one of 48 networks that were annealed by switching bonds under a model of springs, with four H atoms on chosen sorts of site. The learned potential PET-MAD relaxed the lowest, and r²SCAN chose among eight for a low energy, a clean gap, a small field in the channel and a usual density. The cell was aged until 47 anneals and pushes with PET-MAD proposed nothing that r²SCAN put 0.01 eV lower. r²SCAN then relaxed its atoms and its period. A real interface has many local structures, and this is only one.", "method": "XPS binding energies by ΔSCF in VASP 6.6.1, with plane waves to 420 eV and PAW potentials, in the screened hybrid HSE06, the meta-GGA r²SCAN and the GGA PBEsol, each self-consistent. A binding energy is the total energy with one core electron taken from one atom, less the ground state's, with the atoms held. The valence electrons relax about the hole. The hole is spherical and has no spin, and the other core electrons are frozen, so there are no multiplets, spin–orbit splittings, satellites or widths. The structures were relaxed beforehand in our DFT code's HSE06. The runs have the one k-point (¼, ¼, ¼). The electron leaves the cell, and the hole's periodic images are removed by this study's own solution of Komsa and Pasquarello's model, with the layers' calculated optical permittivities. That leaves a lone hole at its nearest interface, with the thick layer on each side going on for ever, and with any layer of under 8.5 Å between them as it is. No layer has free carriers. The defect has the lowest form that a search found near its site, from starts that were built by rule or proposed by learned potentials. It's named as it was built, and its bonds show what it became. Only a few of the added and near atoms have a hole. Most near ones were picked for a bond to an added atom or for the largest change of their potential in our DFT code, so they aren't typical. Each charge has the spin that a search for lower electronic states found in our DFT code, and keeps it with the hole. Of the charges that stayed at the defect, those given are up to three that HSE06 has lowest as the Fermi level crosses the gap of Si₀.₅Ge₀.₅, with the one at its top, and the neutral one of a bare O vacancy. None under −4 was tried, and those over +4 only for some impurities and added protons. The defect's own images are removed by that model too, with static permittivities, and its cell is lined up with the clean stack at the far atoms. The PAW files are Ge_d_GW, H, O and Si_GW. VASP's warning from BRMIX comes once, as a charged cell's run starts from neutral atoms' densities, and is harmless there. Where mixing didn't settle, a run went on by direct minimisation, and any error from FEXCP is that first try's.", "known_errors": "Against measurements, this study's HSE06 values (r²SCAN's at metals) were off on average by 0.32 eV (28.4%) in 55 shifts of atoms at interfaces or defects (with the right sign in 50 of the 51 of 0.3 eV or more), 0.33 eV (12.1%) in 16 shifts between layers (with the right sign in 16 of the 16 of 0.3 eV or more) and 0.42 eV (42% of a typical shift of 1 eV) in 38 lines counted from another element's or from a metal's Fermi level. Our marks are 25% with nine right signs in ten for each of the first two groups, and 0.5 eV for the third. By those, the first misses. Without GeO₂'s values, whose miss led us to change Ge's PAW file, the first group was 0.29 eV (26.6%) off, and the first misses. 49 more measured values have no calculated one. A measured peak's assignment to a bonding is itself often inferred, and some were measured on another shell, as Ga's and Ge's 3d. Of the shifts in the first two groups, Ge's 5 were 0.70 eV (39%) off, too small; O's 12 were 0.50 eV (32.1%) off. As a test of the frozen core, HSE06's shifts between gas molecules were set against all-electron ΔSCF in PySCF: Ge 2p was, on average over 4 shifts, 0.04 eV (1%) too large; O 1s was, on average over 15 shifts, 0.02 eV (1%) off. In r²SCAN, a cell of twice the area moved six shifts in three clean stacks by up to 0.04 eV (4% of a shift of 1 eV), and a 4 × 4 mesh of k-points by up to 0.01. A shift between two layers includes this model's interface dipole. Its error can only be judged from the band offsets, which have the functional's own error too. In our DFT code's HSE06 its barrier for electrons from Si₀.₅Ge₀.₅ into amorphous SiO₂, as a mean over its interfaces, is 0.82 eV (27%) under one laboratory's measurement. Over this study's defects the size checks average 0.02, 0.03 and 0.07 eV at charges 0, ±1 and ±2 (about 9, 3 and 6% of the initial-state changes), though far-reaching forms have none. At ±3 and ±4, where few have one, the correction for the defect's images averages 0.4 eV (25%). No higher charge has one, so those are the least sure. ", "notes": ["An unpaired electron splits the lines of the atoms that it lies on, and the values are of the mean.", "No value is given where it wasn't run, as r²SCAN's hole had drawn electrons into an empty level. That is so in HSE06 for Ge102 in charge 0.", "No value is given where the hole pulls an empty level under the filled ones, and draws electrons into it, which sudden photoemission need not do. That is so in r²SCAN and PBEsol for Ge102 in charge 0.", "No value is given where the far atoms' levels don't move as a lone hole would move them, so that its images can't be removed. That is so in PBEsol for O209 in charge 0."], "conventions": "A shift is positive where the binding energy is higher, and counts from a layer's mean line in the clean stack: Ge 2p from that of the Si₀.₅Ge₀.₅ and O 1s from that of the amorphous SiO₂. A mean line is that of the layer's regular inner atoms, with their mean initial state and the mean screening of up to three of them. A shift's initial-state part is that of the core's Kohn–Sham level in the ground state, and its final-state part is the rest, which comes from how the hole is screened. Each binding energy is calculated as a difference from the same line in a gas, and put on an absolute scale by the measured O 1s at 539.9 eV in H₂O (as given in Huang, J. Chem. Theory Comput., 20, 7990, 2024). A shift uses no measured value. The valence edge of Si₀.₅Ge₀.₅ is its bulk's, at the layer's middle in the clean stack, in each functional's own bands, and a crystal's includes spin–orbit coupling. Its distance from this cell's last filled level is our DFT code's, with r²SCAN's for PBEsol. A measurement from the Fermi level is higher by that level's height over the edge. An IAO charge is an atom's charge in our DFT code's intrinsic atomic orbitals, in HSE06, without the hole. Atoms keep their numbers in the clean stack. A depth counts from the plane that divides two layers, which an interface's own atoms can lie on either side of. Both interfaces are relaxed Si₀.₅Ge₀.₅(001) under SiO₂. Added atoms follow the last. A change is an atom's binding energy with the defect, less its own in the clean stack. Places in Å count from the defect's centre, with z across the layers. A size check is what a cell of twice the area, relaxed again, would add to a line's initial-state part, going by the potential at that atom in our DFT code's HSE06. The values don't include it.", "mean_lines_of_the_clean_stack": [{"line": "Ge 2p", "layer": "Si₀.₅Ge₀.₅", "inner_atoms": 36, "of_which_a_hole_counts_in_the_mean": 1, "shift_eV": "the zero", "Ge 2p binding energy from the valence edge of Si₀.₅Ge₀.₅, less that of gaseous GeH₄ from the vacuum, eV": {"HSE06": -7.76, "r²SCAN": -7.66, "PBEsol": -7.42}, "standard_deviation_of_their_initial_state_shifts_in_PBEsol_eV": 0.03, "slope_of_the_layer's_initial_state_shifts_along_z_in_PBEsol_eV_per_nm": 0.02, "part of the line that is screening by the other layers, in the continuum model, eV": 0.02}, {"line": "O 1s", "layer": "amorphous SiO₂", "inner_atoms": 32, "of_which_a_hole_counts_in_the_mean": 3, "shift_eV": "the zero", "O 1s binding energy from the valence edge of Si₀.₅Ge₀.₅, eV": {"HSE06": 532.8, "r²SCAN": 533.07, "PBEsol": 533.22}, "standard_deviation_of_their_initial_state_shifts_in_PBEsol_eV": 0.12, "slope_of_the_layer's_initial_state_shifts_along_z_in_PBEsol_eV_per_nm": 0.02, "part of the line that is screening by the other layers, in the continuum model, eV": -0.23}], "the_same_atoms_in_the_clean_stack": [{"atom": "Ge102", "place": "0.9 Å into the Si₀.₅Ge₀.₅ from interface 1", "bonds_angstrom": {"H106": 1.536, "Si105": 2.397, "Si94": 2.412, "Ge91": 2.478}, "iao_charge": -0.05, "Ge 2p shift, eV": {"HSE06": 0.27, "r²SCAN": 0.27, "PBEsol": 0.23}, "parts_of_PBEsol's_shift_eV": {"initial_state": -0.04, "final_state": 0.27}}, {"atom": "O209", "place": "1.4 Å into the amorphous SiO₂ from interface 1", "bonds_angstrom": {"Si113": 1.614, "Si105": 1.628}, "bond_angles_degrees": [135], "iao_charge": -0.91, "O 1s shift, eV": {"HSE06": -0.63, "r²SCAN": -0.64, "PBEsol": -0.65}, "parts_of_PBEsol's_shift_eV": {"initial_state": 0.05, "final_state": -0.7}}], "with_the_defect": [{"charge": "0", "net_spin_moment_mu_B": 1, "hirshfeld_spins_in_dft's_HSE06": {"Ge102": 0.6}, "Fermi levels at which our DFT code's HSE06 has it lowest of the charges that stayed at the defect, in eV over the valence edge of Si₀.₅Ge₀.₅ where that layer comes nearest, in a gap of 0.93 eV": [0.0, 0.3], "place": "0.9 Å into the Si₀.₅Ge₀.₅ from interface 1", "atoms_with_a_hole": [{"atom": "Ge102", "which": "0.0 Å from the defect's centre", "place": "0.9 Å into the Si₀.₅Ge₀.₅ from interface 1", "bonds_angstrom": {"Si94": 2.408, "Si105": 2.411, "Ge91": 2.466}, "bond_angles_degrees": [107, 108, 117], "iao_charge": -0.11, "size_check_eV": 0.0}, {"atom": "O209", "which": "3.3 Å from the defect's centre", "place": "1.4 Å into the amorphous SiO₂ from interface 1", "bonds_angstrom": {"Si113": 1.614, "Si105": 1.628}, "bond_angles_degrees": [136], "iao_charge": -0.91, "O 1s shift, eV": {"HSE06": -0.67, "r²SCAN": -0.69}, "change_eV": {"HSE06": -0.04, "r²SCAN": -0.05}, "size_check_eV": 0.0}], "near_atoms_angstrom": {"Ge102": [0.0, 0.0, 0.0], "Si94": [-1.49, -1.16, -1.5], "Si105": [-1.03, 1.28, 1.77], "Ge91": [1.35, 1.57, -1.34], "O143": [-2.2, 2.04, 0.96], "O158": [2.16, 1.0, 2.21], "O209": [0.02, 2.41, 2.31], "O150": [-1.71, 0.57, 3.05], "O212": [-1.46, -3.25, 0.79], "Si101": [-2.67, -2.61, -0.14], "Ge86": [-0.1, -2.61, -2.83], "Si81": [2.75, 0.14, -2.74], "Si113": [1.62, 2.49, 2.52], "Si85": [-2.87, 0.26, -2.79], "Ge88": [-0.1, 2.83, -2.89], "Si99": [2.12, 3.58, -0.2], "Si103": [-2.86, 3.14, -0.03]}, "PBEsol's initial-state changes of the near atoms' lines, with no hole, eV": {"Ge102 2p": 0.01, "Si94 2p": 0.01, "Si105 2p": -0.01, "Ge91 2p": -0.01, "O143 1s": 0.0, "O158 1s": 0.0, "O209 1s": 0.01, "O150 1s": -0.01, "O212 1s": -0.01, "Si101 2p": 0.0, "Ge86 2p": -0.01, "Si81 2p": 0.0, "Si113 2p": 0.0, "Si85 2p": 0.01, "Ge88 2p": 0.01, "Si99 2p": 0.0, "Si103 2p": 0.0}}, {"charge": "−1", "net_spin_moment_mu_B": 0, "Fermi levels at which our DFT code's HSE06 has it lowest of the charges that stayed at the defect, in eV over the valence edge of Si₀.₅Ge₀.₅ where that layer comes nearest, in a gap of 0.93 eV": [0.3, 0.93], "place": "0.7 Å into the Si₀.₅Ge₀.₅ from interface 1", "atoms_with_a_hole": [{"atom": "Ge102", "which": "0.0 Å from the defect's centre", "place": "0.7 Å into the Si₀.₅Ge₀.₅ from interface 1", "bonds_angstrom": {"Si105": 2.451, "Si94": 2.457, "Ge91": 2.526}, "bond_angles_degrees": [95, 95, 102], "iao_charge": -0.31, "Ge 2p shift, eV": {"HSE06": -1.19, "r²SCAN": -1.18, "PBEsol": -1.03}, "parts_of_PBEsol's_shift_eV": {"initial_state": -1.19, "final_state": 0.16}, "change_eV": {"HSE06": -1.46, "r²SCAN": -1.45, "PBEsol": -1.26}, "parts_of_PBEsol's_change_eV": {"initial_state": -1.15, "final_state": -0.11}, "size_check_eV": -0.02}, {"atom": "O209", "which": "3.4 Å from the defect's centre", "place": "1.3 Å into the amorphous SiO₂ from interface 1", "bonds_angstrom": {"Si113": 1.606, "Si105": 1.652}, "bond_angles_degrees": [134], "iao_charge": -0.92, "O 1s shift, eV": {"HSE06": -1.4, "r²SCAN": -1.38, "PBEsol": -1.32}, "parts_of_PBEsol's_shift_eV": {"initial_state": -0.54, "final_state": -0.78}, "change_eV": {"HSE06": -0.77, "r²SCAN": -0.74, "PBEsol": -0.67}, "parts_of_PBEsol's_change_eV": {"initial_state": -0.59, "final_state": -0.08}, "size_check_eV": -0.02}], "near_atoms_angstrom": {"Ge102": [0.0, 0.0, 0.0], "Si105": [-1.26, 1.51, 1.47], "Si94": [-1.71, -0.72, -1.61], "Ge91": [0.94, 1.83, -1.46], "O158": [1.9, 1.34, 2.07], "O209": [-0.29, 2.69, 2.09], "O143": [-2.44, 2.31, 0.68], "O212": [-1.79, -2.93, 0.59], "O150": [-2.01, 0.87, 2.79], "Si101": [-2.96, -2.24, -0.36], "Ge86": [-0.45, -2.24, -3.0], "Si81": [2.41, 0.51, -2.91], "Si113": [1.3, 2.82, 2.31], "O155": [3.25, -0.84, 2.15], "Si133": [3.37, 0.73, 2.12], "Si90": [3.78, -0.96, -1.61], "Ge89": [1.05, -3.72, -1.74]}, "PBEsol's initial-state changes of the near atoms' lines, with no hole, eV": {"Ge102 2p": -1.15, "Si105 2p": -0.69, "Si94 2p": -0.53, "Ge91 2p": -0.53, "O158 1s": -0.38, "O209 1s": -0.59, "O143 1s": -0.52, "O212 1s": -0.31, "O150 1s": -0.61, "Si101 2p": -0.31, "Ge86 2p": -0.34, "Si81 2p": -0.36, "Si113 2p": -0.41, "O155 1s": -0.3, "Si133 2p": -0.29, "Si90 2p": -0.24, "Ge89 2p": -0.27}}], "agreement_of_the_functionals_on_the_changes": {"margin": 0.1, "all methods": {"on_each_atom's_sign": {"agree": 2, "disagree": 0, "too_close_to_tell": 1}, "on_each_pair's_order": {"agree": 3, "disagree": 0}}, "r²SCAN against HSE06": {"on_each_atom's_sign": {"agree": 2, "disagree": 0, "too_close_to_tell": 1}, "on_each_pair's_order": {"agree": 3, "disagree": 0}, "mean_difference": 0.01, "mean_absolute_difference_as_percent_of_the_mean_size": 2.2, "mean_absolute_difference_in_changes_between_atoms_as_percent_of_their_mean_size": 2.8}, "PBEsol against HSE06": {"on_each_atom's_sign": {"agree": 2, "disagree": 0}, "on_each_pair's_order": {"agree": 1, "disagree": 0}, "mean_difference": 0.15, "mean_absolute_difference_as_percent_of_the_mean_size": 13.5, "mean_absolute_difference_in_changes_between_atoms_as_percent_of_their_mean_size": 14.5}}, "median minutes for one hole on 32 CPUs, with each functional starting from the last one's orbitals": {"PBEsol": 5.2, "r²SCAN": 5.9, "HSE06": 31.8}, "run_times": ["single points of the ground state in VASP, in PBEsol, then r²SCAN, then HSE06, 3 runs (211 to 212 atoms): 3,505 to 5,815 s each on 32 vCPUs (AMD EPYC).", "single points with a core hole in VASP, in PBEsol, then r²SCAN, then HSE06, 9 runs (211 to 212 atoms): 1,741 to 4,770 s each on 32 vCPUs (AMD EPYC, Intel Xeon).", "single points with a core hole in VASP, in PBEsol, then r²SCAN (211 atoms): 1,042 s on 32 vCPUs (Intel Xeon)."]}